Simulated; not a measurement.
{"formula": "TiTaSb", "space_group": "I4/mmm", "property": "Mössbauer parameters", "of": {"nucleus": "121Sb"}, "method": {"name": "r²SCAN", "program": "dft", "known_error": "In our tests its isomer shifts missed 16 measured ones by 0.5 mm/s on average, and its quadrupole couplings missed 83 measured ones of various elements, three of them Sb's, by 10% in the median."}, "notes": ["The parameters are for atoms at rest. Velocities are for the γ ray of 37.13 keV. The coupling is eQVzz, for the ground level's tabulated quadrupole moment Q of −543 mb (Stone, IAEA, INDC(NDS)-0833, 2021).", "The hyperfine field rests on the calculated magnetic order, leaves out its orbital and dipolar parts, and isn't given as a value. At Sb in Pd₂MnSb it was 15% too large (Phys. Rev. C 13, OSTI 7362589).", "The isomer shift is against InSb, from the density at the nucleus by a straight line that is fitted to the measured shifts of 16 sites. In our tests that line put InSb itself at +0.47 mm/s, and not at zero. How well it ranks similar crystals hasn't been tested.", "Spin–orbit coupling is left out, which can move the gradients at and beside Ta and Sb. In our tests it moved some heavy elements' by next to nothing, and Bi's in Bi₂Se₃ by over half.", "The gradients are those of the magnetic state, whose order, uneven filling of the orbitals or slight distortion can give a site a gradient or an asymmetry that the structure's symmetry forbids."], "caution": "The crystal's structure or ground state is in some doubt; see the notes after the results.", "values": {"sites": {"Sb": {"isomer_shift_mm_per_s": 2.35, "quadrupole_coupling_mm_per_s": 0.96, "Vzz_1e21_V_per_m2": -2.19, "asymmetry": 0.08, "Vzz_axis": "along c (towards a neighbouring Ti)", "contact_hyperfine_field_T": null}}}, "structure": {"cell": {"a": 4.048, "c": 14.309}, "sites": [["Ti", "4e", 0, 0, 0.1568], ["Ta", "4c", 0, 0.5, 0], ["Sb", "4e", 0, 0, 0.3526]], "relaxed_in": "r²SCAN", "starting_structure": "a calculated one from the Alexandria database"}, "ground_state": {"method": "r²SCAN", "program": "dft", "energy_above_hull_meV_per_atom": 5, "magnetic_order": "antiferromagnetic"}, "notes_on_the_results": {"notes": ["At Sb the calculation gives a contact hyperfine field of size 0.7 T.", "By Löwdin's projections, Sb's valence shell holds 1.51 s and 3.81 p electrons, of which the p orbital along the axis of Vzz holds 1.29 electrons, and the two across it 1.26 each on average. These counts move charge from anions to cations, so they compare only between sites with like neighbours, and to about 0.03 electron. In our tests an imbalance of under 0.2 electron followed the gradient poorly. In a few test crystals an s electron was worth about −19 mm/s of shift, and a p electron +1.", "The remaining notes are on the crystal's structure and ground state.", "Only some starts reach its moments, and DFT often gives such a metal moments that the real one lacks, so this one's may not be real."]}, "run_times": {"this_property": ["r²SCAN single point with electric field gradients, 2 runs (12 atoms, spin-polarised): 47 s (420 k-points) and 82 s (864 k-points) on 16 vCPUs (AMD EPYC).", "r²SCAN single point (12 atoms, 400 k-points, spin-polarised): 60 s on 16 vCPUs (AMD EPYC).", "Together these used 50 vCPU-minutes."]}}